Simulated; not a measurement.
{"material": "amorphous Ta₂O₅", "defect": "Eu in place of Ta", "method": "These results are calculated by density functional theory, in the hybrid HSE06 unless a key names another functional. The film is modelled by 6 periodic cells, with no surface, which were chosen from 8 for a low energy and a wide gap. First the learned potential PET-MAD-S 1.6 quenched them from the melt at about 70 K/ps, with springs to keep hot anions from pairing. r²SCAN then aged each by keeping whichever of over 100 local disturbances lowered it, and r²SCAN+rVV10 relaxed it to zero stress. Plain r²SCAN then relaxed its atoms once more. Each site is a random Ta atom of a cell. The film only relaxes about the defect, and isn't melted or annealed with it, so an impurity that was there during growth may be bonded otherwise. Our plane-wave PAW DFT code relaxed each charge at fixed volume and spin, first in r²SCAN (500 eV) from distorted starts and from the neighbouring charges' structures, and then in HSE06 (450 eV) from the best of those, at Γ. Spin–orbit coupling and zero-point motion are left out. Charged cells have Kumagai and Oba's correction, and vertical levels that of Gake et al., both in our own code, with the film's dielectric constants from perturbation theory in r²SCAN, at Γ in one to three of its cells.", "known_error": "In our tests, mostly on vacancies, H and main-group guests in oxides and nitrides, a site's thermodynamic level in HSE06 moved by 0.05 eV in VASP at the same structures (root mean square), by 0.2 in a cell four times as large, and by 0.2 with 60% more starts, which moved a mean of six sites by 0.1. Most hardly moved, and a few by 1 eV or more. Those starts moved HSE06's vertical levels by 0.4 eV, and formation energies in both HSE06 and r²SCAN by 0.2, apart from two sites in Si₃N₄. Where we compared them, HSE06's gaps of such cells lay from about 1.5 eV under measured ones (SiO₂ and AlN) to about 1 over (Nb₂O₅), so whether a level near an edge is in a real film's gap isn't settled.", "check_against_measurements": "In HSE06, eleven vertical levels in amorphous oxides were 0.9 eV from measured absorption, photoemission and detrapping energies (root mean square), which misses our bar of 0.6, though an absorption also has the attraction that these leave out. The error in a change was 1.2 eV, against 2.1 for predicting none. HSE06's thermodynamic levels in two silicate glasses failed against redox potentials in melts: under 80% of pairs were in order, and changes were worse than predicting none. A melt compensates each charge and these cells don't, and the errors follow the defect's charge, by about 1 eV for each unit.", "warnings": ["Where a relaxed state has an unpaired hole on the film's anions, its spin was only tried parallel to the 4f shell's."], "definitions": "A level is the Fermi level at which two relaxed charges are equal in energy, whatever barrier lies between them. A vertical level keeps the atoms of its first charge, and has no attraction between electron and hole. Each method's edges are its own highest filled and lowest empty levels of the same cell with nothing added. They can be tail states, and they and the film's own traps can lie on the miscoordinated atoms that a fast quench leaves. U is the level at which a charge gains an electron less that at which it loses one. It is given only at sites where every carrier is on or beside the defect, and the spin on the Eu changes in both steps with no bond between anions made or broken, so its mean needn't be the difference of the mean levels. A carrier counts as spread if under about half of it lies in a sphere of 15 atoms' volume. So small a cell can't hold a shallow, hydrogen-like state. A state with no unpaired electron is spin-restricted. Each method has its own state of each charge, which is the lowest that it found, except that one with a spread carrier has to be 0.7 eV lower to count, and one with a carrier trapped elsewhere 0.5 eV. Charges that weren't tried can be lower, as the film itself can trap further carriers. A bond is any contact within 0.45 Å of the covalent radii's sum that no third atom bridges at over 80°. Formation energies have the Fermi level at the method's own valence edge, and exchange atoms with distorted bcc Eu and bcc Ta. They leave out what the glass itself gained, where undoing the defect shows a gain. If the Eu held all the change, its formal valence would be the charge plus 5. An atom's spin or share is that in its Voronoi cell.", "charges_tried": ["0", "−1", "−2", "−3"], "site": "1 of 6", "place_angstrom": [9.72, 8.22, -0.1], "bonds_of_the_Ta_that_was_there_in_r2scan": "O at 1.80, O at 1.87, O at 1.87, O at 2.04, O at 2.15 Å", "the_host_cells_atoms_by_number_of_bonds_in_r2scan": {"O": {"2": 53, "3": 22}, "Ta": {"5": 9, "6": 20, "7": 1}}, "structure_before_relaxing_made_from_the_r2scan_host": {"lattice_angstrom": [[11.413, -0.349, -0.217], [-0.349, 11.32, 0.13], [-0.217, 0.13, 11.125]], "positions_angstrom": {"O1": [8.39, 8.03, 9.64], "O2": [5.21, 3.06, 1.51], "O3": [7.69, 10.3, 8.72], "O4": [4.25, 1.83, 8.13], "O5": [6.27, 1.08, 4.28], "O6": [5.85, 6.81, 9.1], "O7": [4.13, 5.44, 6.31], "O8": [10.69, 1.02, 4.06], "O9": [8.63, 0.53, 6.04], "O10": [5.92, 9.08, 10.5], "O11": [3.2, 9.25, 10.87], "O12": [-0.06, 3.34, 7.17], "O13": [9.57, 10.36, 0.02], "O14": [6.86, 10.73, 1.04], "O15": [0.57, 10.47, 2.25], "O16": [1.5, 1.7, 1.94], "O17": [8.65, 8.27, 1.44], "O18": [6.28, 3.87, 9.94], "O19": [6.14, 5.51, 0.68], "O20": [3.11, 7.39, 8.04], "O21": [9.28, 5.94, 2.8], "O22": [1.87, -0.03, 10.65], "O23": [9.98, 3.54, 9.46], "O24": [7.25, 4.32, 3.04], "O25": [9.88, 3.52, 2.8], "O26": [8.43, 2.85, 4.96], "O27": [3.79, 1.83, 3.54], "O28": [4.26, 0.06, 5.82], "O29": [0.79, 9.4, 8.11], "O30": [2.76, 4.32, 2.14], "O31": [4.85, 0.27, 10.2], "O32": [7.99, 2.65, 7.74], "O33": [5.07, 8.6, 1.82], "O34": [8.62, 4.3, 0.26], "O35": [10.56, 4.83, 5.13], "O36": [10.38, 7.06, 7.51], "O37": [-0.1, 9.56, 10.89], "O38": [4.64, -0.11, 1.82], "O39": [7.36, 7.9, 7.12], "O40": [9.51, 7.58, 5.26], "O41": [2.03, 5.76, 4.74], "O42": [10.84, 8.05, 3.03], "O43": [1.51, 5.67, 7.2], "O44": [3.31, 2.27, -0.01], "O45": [3.38, 6.04, 10.67], "O46": [-0.06, 10.22, 5.11], "O47": [5.37, 9.81, 4.08], "O48": [7.79, 2.05, 1.37], "O49": [1.08, 4.5, 9.56], "O50": [0.58, 5.94, 2.25], "O51": [5.66, 3.14, 6.14], "O52": [4.26, 6.37, 3.05], "O53": [8.23, 5.36, 8.29], "O54": [10.3, 0.76, 1.53], "O55": [6.51, 0.71, 7.27], "O56": [1.75, 1.97, 8.68], "O57": [1.31, 8.18, 5.63], "O58": [0.87, 3.44, 4.14], "O59": [4.16, 7.89, 5.22], "O60": [0.0, 1.75, 10.65], "O61": [-0.08, 3.71, 1.16], "O62": [7.08, 7.5, 3.71], "O63": [2.76, 10.75, 8.67], "O64": [1.24, 7.51, 9.92], "O65": [10.34, 6.47, 0.13], "O66": [8.16, 1.45, 9.95], "O67": [2.15, 7.98, 2.87], "O68": [8.76, 9.84, 3.85], "O69": [7.89, 5.47, 5.55], "O70": [9.85, 9.88, 6.76], "O71": [5.2, 9.53, 7.87], "O72": [10.32, 0.97, 8.2], "O73": [2.59, 10.44, 4.03], "O74": [3.85, 4.58, 8.75], "O75": [2.52, 3.27, 6.22], "Ta76": [1.1, 9.34, 3.69], "Ta77": [3.37, 2.61, 1.91], "Ta78": [4.61, 0.02, 3.74], "Ta79": [1.64, 9.44, 9.86], "Ta80": [-0.04, 2.52, 2.77], "Ta81": [3.16, 1.22, 9.7], "Ta82": [8.88, 4.51, 4.22], "Ta83": [5.29, 7.96, 3.55], "Ta84": [5.01, 10.03, 0.52], "Ta85": [5.13, 5.49, 10.12], "Ta86": [-0.27, 8.85, 6.7], "Ta87": [9.63, 10.88, 5.09], "Ta88": [4.08, 3.7, 7.03], "Ta89": [6.92, 3.82, 1.33], "Ta90": [2.92, 6.97, 6.23], "Ta91": [0.11, 2.85, 9.08], "Ta92": [0.8, 4.33, 5.88], "Ta93": [10.36, 4.92, 1.32], "Ta94": [4.39, 11.24, 7.65], "Ta95": [8.16, 3.8, 9.28], "Ta96": [2.38, 6.06, 2.94], "Ta97": [8.63, 6.63, 6.84], "Ta98": [8.56, 0.57, 0.56], "Ta99": [8.53, 0.69, 8.09], "Ta100": [6.61, 8.67, 8.83], "Ta101": [0.32, 0.05, 0.55], "Ta102": [9.0, 7.9, 3.32], "Ta103": [2.12, 6.02, 9.21], "Ta104": [7.01, 1.89, 5.72], "Eu105": [9.72, 8.22, -0.1]}}, "gap_in_hse06_ev": 4.85, "gap_in_r2scan_ev": 3.75, "levels": [{"charges": "0/−1", "above_valence_edge_in_hse06_ev": 1.95, "below_conduction_edge_in_hse06_ev": 2.9, "above_valence_edge_in_r2scan_ev": 0.9, "notes_on_hse06": ["Here the spin changes on the atoms beside the Eu, and hardly on the Eu itself."]}, {"charges": "−1/−2", "above_valence_edge_in_hse06_ev": 0.85, "below_conduction_edge_in_hse06_ev": 4.0, "above_valence_edge_in_r2scan_ev": 0.37, "notes_on_hse06": ["Here the spin changes on the atoms beside the Eu, and hardly on the Eu itself."]}, {"charges": "−2/−3", "above_valence_edge_in_hse06_ev": 3.75, "below_conduction_edge_in_hse06_ev": 1.1, "above_valence_edge_in_r2scan_ev": 2.66}, {"charges": "0/−2", "above_valence_edge_in_hse06_ev": 1.4, "below_conduction_edge_in_hse06_ev": 3.45, "above_valence_edge_in_r2scan_ev": 0.64}], "vertical_levels": [{"from_charge": "0", "to_charge": "−1", "above_valence_edge_in_hse06_ev": 4.43, "below_conduction_edge_in_hse06_ev": 0.43}, {"from_charge": "−1", "to_charge": "−2", "above_valence_edge_in_hse06_ev": 2.86, "below_conduction_edge_in_hse06_ev": 1.99}, {"from_charge": "−2", "to_charge": "−3", "above_valence_edge_in_hse06_ev": 4.76, "below_conduction_edge_in_hse06_ev": 0.09}, {"from_charge": "−3", "to_charge": "−2", "above_valence_edge_in_hse06_ev": 2.65, "below_conduction_edge_in_hse06_ev": 2.2}], "states_in_hse06": [{"charge": "0", "unpaired_electrons": 6, "carriers": "on or beside the defect", "lowest_of_the_charges_tried_at_fermi_levels": "below 1.40 eV", "formation_energy_in_r2scan_ev": 4.0, "bonds_of_the_added_Eu": "O at 2.16, O at 2.18, O at 2.27, O at 2.35, O at 2.44, O at 2.60 Å", "new_bonds_between_anions": ["O17–O68 at 1.44 Å"], "atoms_with_most_spin": [{"atom": "Eu105", "spin": 6.0}], "other_minima": [{"uncorrected_energy_over_this_in_hse06_ev": 0.11, "unpaired_electrons": 6}, {"uncorrected_energy_over_this_in_hse06_ev": 0.86, "unpaired_electrons": 8, "carriers": "some trapped elsewhere in the film"}, {"uncorrected_energy_over_this_in_hse06_ev": 0.95, "unpaired_electrons": 6, "carriers": "some trapped elsewhere in the film"}], "unpaired_electrons_tried_in_either_method": [6, 8], "starts": {"HSE06": 4, "r²SCAN": 29}, "largest_force_ev_per_angstrom": 0.019, "relaxed_positions_of_atoms_that_moved_over_0.15_angstrom": {"O1": [8.32, 7.81, 8.88], "O2": [5.31, 2.69, 1.88], "O3": [7.67, 10.21, 8.54], "O6": [5.75, 6.9, 9.33], "O7": [4.31, 5.48, 6.5], "O8": [10.51, 0.87, 4.02], "O10": [6.01, 9.25, 10.49], "O13": [9.62, 10.74, -0.38], "O14": [6.83, 10.86, 1.12], "O15": [0.38, 10.33, 2.34], "O17": [9.27, 7.82, 0.97], "O18": [5.81, 4.12, 8.75], "O19": [5.62, 4.9, 0.54], "O21": [9.57, 5.95, 2.69], "O22": [1.92, 0.1, 10.74], "O23": [9.7, 3.44, 9.25], "O24": [7.47, 4.48, 2.86], "O25": [10.02, 3.52, 2.86], "O26": [8.3, 3.14, 5.02], "O27": [3.7, 1.74, 3.71], "O29": [0.48, 9.66, 8.26], "O30": [2.87, 4.25, 2.34], "O32": [7.9, 2.53, 7.57], "O34": [7.77, 4.03, -0.35], "O35": [10.77, 4.73, 5.04], "O37": [0.03, 9.67, 10.97], "O39": [6.82, 7.87, 6.89], "O40": [8.66, 9.78, 3.83], "O41": [2.17, 5.7, 4.71], "O42": [10.7, 8.01, 3.81], "O44": [3.43, 2.38, 0.09], "O45": [3.21, 6.19, 10.56], "O46": [-0.04, 10.38, 5.44], "O48": [8.06, 2.11, 1.34], "O49": [0.76, 4.65, 9.54], "O50": [0.94, 6.06, 1.84], "O52": [4.36, 6.45, 2.87], "O53": [8.19, 5.41, 7.89], "O56": [1.74, 2.15, 8.8], "O57": [1.42, 8.2, 5.76], "O58": [0.95, 3.18, 4.24], "O59": [4.18, 7.77, 5.1], "O61": [0.06, 3.55, 1.27], "O62": [7.2, 7.55, 3.41], "O63": [2.68, 10.87, 8.72], "O64": [1.08, 7.65, 9.81], "O65": [10.14, 5.55, -0.16], "O66": [7.89, 1.35, 9.89], "O67": [2.02, 7.97, 3.04], "O68": [9.02, 9.14, 1.49], "O69": [8.56, 6.22, 5.25], "O70": [9.39, 8.94, 6.31], "O71": [5.03, 9.55, 7.97], "O74": [3.42, 4.6, 8.8], "O75": [2.71, 3.34, 6.33], "Ta77": [3.37, 2.51, 2.05], "Ta79": [1.69, 9.61, 9.93], "Ta80": [-0.04, 2.38, 2.86], "Ta81": [3.1, 1.36, 9.77], "Ta82": [9.07, 4.66, 4.21], "Ta85": [4.87, 5.43, 9.96], "Ta86": [-0.09, 8.83, 6.76], "Ta87": [9.52, 10.73, 5.08], "Ta88": [4.28, 3.72, 7.21], "Ta89": [6.86, 3.61, 1.39], "Ta91": [-0.05, 2.86, 9.11], "Ta92": [0.96, 4.19, 5.9], "Ta93": [10.73, 4.88, 1.41], "Ta95": [7.91, 3.91, 8.94], "Ta96": [2.56, 6.1, 2.94], "Ta97": [8.48, 7.11, 6.96], "Ta102": [9.04, 7.91, 2.93], "Ta103": [1.94, 6.03, 9.14], "Eu105": [10.41, 7.46, -1.15]}}, {"charge": "−1", "unpaired_electrons": 7, "carriers": "on or beside the defect", "formation_energy_in_r2scan_ev": 4.9, "correction_included_in_hse06_ev": -0.02, "bonds_of_the_added_Eu": "O at 2.19, O at 2.19, O at 2.27, O at 2.31, O at 2.33, O at 3.07 Å", "atoms_with_most_spin": [{"atom": "Eu105", "spin": 6.0}, {"atom": "O65", "spin": 0.78, "from_the_added_atom_angstrom": 2.3, "bonds": "Ta at 1.96, Eu at 2.33 Å"}, {"atom": "O34", "spin": 0.2, "from_the_added_atom_angstrom": 4.1, "bonds": "Ta at 2.04, Ta at 2.12, Ta at 2.44 Å"}], "other_minima": [{"uncorrected_energy_over_this_in_hse06_ev": -0.11, "unpaired_electrons": 7, "carriers": "some trapped elsewhere in the film"}, {"uncorrected_energy_over_this_in_hse06_ev": 0.12, "unpaired_electrons": 7}, {"uncorrected_energy_over_this_in_hse06_ev": 1.49, "unpaired_electrons": 7}], "unpaired_electrons_tried_in_either_method": [7], "starts": {"HSE06": 5, "r²SCAN": 18}, "largest_force_ev_per_angstrom": 0.045, "relaxed_positions_of_atoms_that_moved_over_0.15_angstrom": {"O1": [8.21, 7.65, 8.92], "O6": [5.68, 6.79, 9.03], "O10": [6.05, 9.06, 10.41], "O13": [9.6, 10.6, -0.14], "O34": [8.67, 4.43, 0.33], "O37": [-0.01, 9.71, 10.85], "O39": [7.04, 7.94, 6.8], "O40": [9.48, 7.68, 5.44], "O42": [10.85, 8.02, 3.21], "O48": [7.81, 2.16, 1.24], "O50": [0.59, 6.06, 2.06], "O53": [8.17, 5.23, 8.19], "O65": [10.23, 6.13, -0.09], "O69": [8.0, 5.53, 5.66], "O71": [5.05, 9.53, 7.8], "Ta97": [8.53, 6.84, 7.0], "Ta100": [6.51, 8.58, 8.62], "Eu105": [9.54, 8.32, -0.49]}}, {"charge": "−2", "unpaired_electrons": 6, "carriers": "on or beside the defect", "lowest_of_the_charges_tried_at_fermi_levels": "above 1.40 eV and below 3.75 eV", "formation_energy_in_r2scan_ev": 5.27, "correction_included_in_hse06_ev": 0.03, "bonds_of_the_added_Eu": "O at 2.18, O at 2.21, O at 2.22, O at 2.26, O at 2.48 Å", "atoms_with_most_spin": [{"atom": "Eu105", "spin": 6.01}], "other_minima": [{"uncorrected_energy_over_this_in_hse06_ev": 0.17, "unpaired_electrons": 6}], "unpaired_electrons_tried_in_either_method": [6], "starts": {"HSE06": 2, "r²SCAN": 13}, "largest_force_ev_per_angstrom": 0.03, "relaxed_positions_of_atoms_that_moved_over_0.15_angstrom": {"O1": [8.19, 7.7, 8.95], "O2": [5.26, 2.69, 1.84], "O3": [7.66, 10.17, 8.6], "O6": [5.6, 6.88, 9.18], "O7": [4.2, 5.5, 6.5], "O12": [0.03, 3.22, 7.14], "O18": [5.8, 4.07, 8.83], "O19": [5.7, 4.91, 0.49], "O20": [2.94, 7.43, 8.06], "O21": [9.43, 5.96, 2.93], "O22": [1.95, 0.08, 10.73], "O23": [9.72, 3.4, 9.3], "O24": [7.39, 4.42, 2.91], "O27": [3.63, 1.73, 3.61], "O30": [2.88, 4.3, 2.23], "O32": [7.9, 2.48, 7.58], "O34": [7.85, 3.91, -0.25], "O35": [10.65, 4.7, 5.11], "O36": [10.36, 7.23, 7.64], "O37": [-0.02, 9.74, 10.82], "O39": [6.99, 7.94, 6.82], "O40": [9.5, 7.73, 5.41], "O44": [3.45, 2.38, 0.05], "O45": [3.15, 6.11, 10.6], "O48": [7.95, 1.99, 1.44], "O49": [0.74, 4.62, 9.55], "O50": [0.87, 6.09, 2.07], "O52": [4.44, 6.35, 3.02], "O53": [8.22, 5.32, 8.09], "O56": [1.73, 2.11, 8.85], "O64": [1.09, 7.62, 9.93], "O65": [10.04, 5.9, 0.08], "O66": [7.99, 1.26, 9.88], "O67": [2.27, 7.98, 2.96], "O69": [8.07, 5.59, 5.59], "O70": [9.93, 10.0, 6.8], "O71": [5.01, 9.52, 7.83], "O74": [3.39, 4.59, 8.79], "O75": [2.66, 3.33, 6.31], "Ta85": [4.83, 5.4, 9.94], "Ta88": [4.22, 3.76, 7.18], "Ta89": [6.84, 3.56, 1.41], "Ta93": [10.64, 5.01, 1.54], "Ta95": [7.91, 3.79, 9.02], "Ta96": [2.6, 6.09, 2.98], "Ta97": [8.52, 6.91, 6.97], "Ta100": [6.47, 8.57, 8.68], "Ta103": [1.87, 6.06, 9.19], "Eu105": [9.72, 8.01, -0.49]}}, {"charge": "−3", "unpaired_electrons": 7, "carriers": "on or beside the defect", "lowest_of_the_charges_tried_at_fermi_levels": "above 3.75 eV", "formation_energy_in_r2scan_ev": 7.93, "correction_included_in_hse06_ev": 0.27, "bonds_of_the_added_Eu": "O at 2.30, O at 2.35, O at 2.35, O at 2.40, O at 2.72, O at 3.07, O at 3.08 Å", "atoms_with_most_spin": [{"atom": "Eu105", "spin": 6.91}], "other_minima": [{"uncorrected_energy_over_this_in_hse06_ev": 0.41, "unpaired_electrons": 7}], "unpaired_electrons_tried_in_either_method": [7], "starts": {"HSE06": 2, "r²SCAN": 13}, "largest_force_ev_per_angstrom": 0.031, "relaxed_positions_of_atoms_that_moved_over_0.15_angstrom": {"O1": [8.13, 7.64, 8.81], "O2": [5.29, 2.66, 1.83], "O3": [7.66, 10.14, 8.56], "O6": [5.57, 6.88, 9.18], "O7": [4.2, 5.5, 6.47], "O10": [5.96, 9.18, 10.36], "O12": [0.03, 3.21, 7.14], "O13": [9.63, 10.51, -0.07], "O18": [5.79, 4.09, 8.76], "O19": [5.68, 4.89, 0.49], "O20": [2.95, 7.42, 8.03], "O21": [9.47, 5.94, 2.94], "O22": [2.01, 0.13, 10.75], "O23": [9.72, 3.39, 9.3], "O24": [7.41, 4.41, 2.87], "O27": [3.66, 1.74, 3.62], "O30": [2.91, 4.29, 2.26], "O32": [7.92, 2.46, 7.55], "O34": [7.77, 3.86, -0.33], "O35": [10.65, 4.68, 5.11], "O36": [10.35, 7.2, 7.62], "O37": [0.06, 9.8, 10.84], "O39": [6.92, 7.92, 6.74], "O40": [9.49, 7.75, 5.41], "O44": [3.48, 2.44, 0.03], "O45": [3.16, 6.1, 10.59], "O48": [8.0, 2.0, 1.4], "O49": [0.74, 4.64, 9.54], "O50": [0.94, 6.14, 1.95], "O52": [4.44, 6.36, 2.96], "O53": [8.24, 5.28, 8.02], "O56": [1.75, 2.12, 8.84], "O58": [0.99, 3.32, 4.16], "O61": [0.1, 3.7, 1.29], "O63": [2.74, 10.9, 8.72], "O64": [1.1, 7.63, 9.92], "O65": [9.96, 5.61, 0.11], "O66": [7.99, 1.24, 9.85], "O67": [2.3, 8.0, 2.99], "O69": [8.04, 5.58, 5.53], "O70": [9.93, 10.0, 6.81], "O71": [4.99, 9.51, 7.78], "O74": [3.38, 4.59, 8.77], "O75": [2.66, 3.33, 6.31], "Ta85": [4.83, 5.39, 9.93], "Ta88": [4.24, 3.76, 7.17], "Ta89": [6.85, 3.54, 1.38], "Ta92": [0.9, 4.21, 5.88], "Ta93": [10.7, 4.98, 1.58], "Ta95": [7.93, 3.77, 8.96], "Ta96": [2.6, 6.11, 2.96], "Ta97": [8.48, 6.92, 6.91], "Ta98": [8.63, 0.46, 0.46], "Ta99": [8.49, 0.55, 8.03], "Ta100": [6.47, 8.55, 8.63], "Ta103": [1.88, 6.07, 9.18], "Eu105": [9.86, 7.85, -0.61]}}]}